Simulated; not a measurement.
{"formula": "CeRhIn5", "space_group": "P4/mmm", "property": "relaxed structure and ground state", "method": {"name": "MS2", "program": "VASP 6.6.1", "in_general": "The crystal is relaxed with density functional theory in VASP, a plane-wave PAW code, using MS2, a meta-GGA functional, with spin. DFT starts from a learned potential's guess (PET-MAD or PET-OMat) where that lies near the starting structure, and from the starting structure too where the guess goes far. A few collinear magnetic orders are tried wherever a moment survives, and the relaxation keeps the starting symmetry unless such an order lowers it. All this is at 0 K, for perfectly ordered crystals, without zero-point energy, spin–orbit coupling, a Hubbard U or long-range dispersion forces. VASP gives the energies, forces and stresses, and our own optimiser moves the atoms and the cell, with the stress corrected for the finite cutoff. In our tests, runs on one structure settled in states up to 0.17 eV per atom apart, and volumes were up to 8% too small.", "caveats": ["In our tests on magnetic metals, MS2's runs in VASP on one structure settled in states up to 0.17 eV per atom apart."]}, "notes": ["Ce's 4f electrons are in the valence. Functionals often place such levels poorly, and we haven't tested MS2 on them."], "caution": "Some of these results are doubtful; see the notes after them.", "structure": {"cell": {"a": 4.646, "c": 7.475}, "sites": [["Ce", "1a", 0, 0, 0], ["Rh", "1b", 0, 0, 0.5], ["In", "1c", 0.5, 0.5, 0], ["In", "4i", 0, 0.5, 0.3037]], "relaxed_in": "MS2", "starting_structure": "a calculated one from the Materials Project", "before_relaxation": {"space_group": "P4/mmm", "cell": {"a": 4.696, "c": 7.536}, "sites": [["Ce", "1a", 0, 0, 0], ["Rh", "1b", 0, 0, 0.5], ["In", "1c", 0.5, 0.5, 0], ["In", "4i", 0, 0.5, 0.3048]]}}, "values": {"volume_Å3_per_atom": 23.05, "density_g_per_cm3": 8.41, "formation_energy_eV_per_atom": -0.485, "band_gap_eV": 0.0, "magnetic_order": "antiferromagnetic", "net_spin_moment_μB_per_formula_unit": 0.0, "largest_atomic_spin_moment_μB": 0.95}, "notes_on_the_results": {"notes": ["Relaxed CeRhIn₅: space group P4/mmm, 7 atoms in the primitive cell, 23.05 Å³ per atom, 8.41 g/cm³", "Neighbours: Ce has 12 In (8 at 3.25 and 4 at 3.29 Å). Rh has 8 In at 2.75 Å [cube]. In1 has 8 In at 3.25 Å and 4 Ce at 3.29 Å [cuboctahedron]. In2 has 2 Rh at 2.75 Å, 7 In (1 at 2.93, 2 at 3.25 and 4 at 3.29 Å) and 2 Ce at 3.25 Å. The shortest Ce–Rh distance is 3.74 Å.", "Formation energy: −0.485 eV per atom, from fcc Ce (space group Fm-3m), fcc Rh (space group Fm-3m) and tetragonal In (space group I4/mmm).", "Magnetism: undecided, since the lowest states are too close to rank with confidence. One has a net moment of 1.1 μB per formula unit, and the results here are for another, which is antiferromagnetic, with no net moment. Spins are opposed in half of the Ce–Ce pairs at 4.65 Å and in all at 6.57 Å. The spins form alternating (101) layers, 3.9 Å apart. The moments within atomic spheres, whose radii are about 0.4 of each atom's shortest bond and so grow with it, are Ce ±0.95 μB.", "This is the lowest state found from seven collinear starts. On the structure relaxed from parallel spins, rougher runs with fewer k-points give the states these energies in meV per Ce, by the share of Ce–Ce pairs that are opposed: this order (half at 4.65 Å and all at 7.44 Å), −8.7; all at 4.65 Å and all at 7.44 Å, −8.3; all at 4.65 Å and none at 7.44 Å, −1.6; none at 4.65 Å and all at 7.44 Å, −1.0; parallel, 0. With each relaxed and with the full k-points, this state lies 3.9 meV per Ce below parallel spins. The list leaves out further states, from −0.1 up.", "Band gap (MS2): none, so it is a metal. The density of states at the Fermi level, averaged over about 0.1 eV, is 0.46 per eV per atom."]}, "run_times": {"this_calculation": ["VASP, MS2 single point, 9 runs (light settings): from 3.8 min (7 atoms, 36 k-points, spin-polarised) to 3.0 h (7 atoms, 192 k-points, spin-polarised) on 4 vCPUs, summing to 8.6 h.", "VASP, MS2 single point, 5 runs (spin-polarised): from 12 min (7 atoms, 300 k-points) to 60 min (14 atoms, 150 k-points) on 16 vCPUs (AMD EPYC), summing to 2.5 h.", "The learned potential PET-OMat, finite-difference Hessian to precondition DFT's relaxation, 4 runs: from 9 s to 13 s (both of those: 7 atoms) on 4 vCPUs (AMD EPYC), summing to 44 s.", "VASP, MS2 relaxation, 3 runs (7 atoms, spin-polarised): from 16 min (294 k-points, 3 steps) to 72 min (300 k-points, 5 steps) on 16 vCPUs (AMD EPYC), summing to 2.0 h.", "VASP, MS2 relaxation (14 atoms, 150 k-points, spin-polarised, 3 steps): 39 min on 32 vCPUs (AMD EPYC).", "VASP, MS2 single point with band energies (14 atoms, 150 k-points, bands at 85 k-points, spin-polarised): 1.7 h on 16 vCPUs (AMD EPYC).", "Together these used 155 vCPU-hours."]}}